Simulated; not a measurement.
{"formula": "Cs7O", "space_group": "P-6m2", "property": "orbital make-up of the electronic states", "method": {"name": "r²SCAN, with Löwdin's projections of the states", "program": "our DFT code", "known_error": "In our tests on 61 crystals, our DFT code and VASP agreed within 0.05 eV on a centre and 1 point on a share nine times in ten, but another choice of orbitals often changes a share by 10 to 60% of itself, and typically moves a centre by 0.1 eV, or by 0.3 for an early metal's d and 0.7 for a metal's p."}, "notes": ["Our DFT code projects the states on free atoms' orbitals, made orthogonal by Löwdin's method, and our own script averages over energy, so counts and shares are approximate.", "A shell's centre is the mean energy of the middle 80% of its filled states, over all its element's atoms, and its marks are the means around their 10% and 90% points. Its count includes its share of the bonds, so a formally empty shell has one too.", "What a shell has below the lowest energy that is counted, as in the 2s bands of N, O and F, is left out, so its count can be short.", "Energies are from the Fermi level, and states are counted down to −12 eV, or −17 for Cs 5p. A shell may have gaps between its marks, so its centre is a mean and needn't be a level. Weight in a distant band can pull a mark far out, and the centre too.", "Densities of states are of both spins, and are converged to about 5%, except beside narrow peaks and in dips. Those at the Fermi level are averaged over about 0.1 eV, so beside a steep edge they take in its tail.", "The empty d shell of Cs isn't projected on, though those of Ca, Sr and Ba are. So the other atoms' figures take in part of that weight, and can read up to about a fifth higher than they would beside one of those three.", "These states are calculated without spin–orbit coupling, which would split Cs 5p."], "caution": "Some of these results are doubtful; see the notes after them.", "values": {"filled_shells": {"Cs 5p": {"electrons_per_atom": 6.0, "centre_eV": -10.97, "lower_mark_eV": -11.3, "upper_mark_eV": -10.2}, "O 2p": {"electrons_per_atom": 5.4, "centre_eV": -2.02, "lower_mark_eV": -2.3, "upper_mark_eV": -2.0}}, "states_at_the_fermi_level_per_eV_per_atom": 0.78, "mean_states_per_eV_per_atom_in_ranges_from_the_fermi_level": {"−1.5 to 0 eV": 0.41, "−0.3 to 0 eV": 0.65, "0 to 0.3 eV": 0.94, "0 to 1.5 eV": 1.31}, "shares_at_the_fermi_level_percent": {"O 2p": 1, "the rest": 99}, "states_at_the_fermi_level_per_eV_per_atom_of_its_element": {"O 2p": 0.054}}, "structure": {"cell": {"a": 16.664, "c": 9.376}, "sites": [["Cs", "1a", 0, 0, 0], ["Cs", "2h", "1/3", "2/3", 0.1998], ["Cs", "3j", 0.4469, 0.5531, 0], ["Cs", "3j", 0.7846, 0.2154, 0], ["Cs", "3k", 0.552, 0.448, 0.5], ["Cs", "3k", 0.8878, 0.1122, 0.5], ["Cs", "6n", 0.1897, 0.8103, 0.2163], ["O", "3j", 0.2534, 0.7466, 0]], "relaxed_in": "r²SCAN", "starting_structure": "a measured one from the Crystallography Open Database"}, "ground_state": {"method": "r²SCAN", "program": "our DFT code", "energy_above_hull_meV_per_atom": 0, "magnetic_order": "none"}, "notes_on_the_results": {"notes": ["Within 1.5 eV of the Fermi level the density of states, per eV and atom and averaged over about 0.1 eV, is highest (1.83) at +1.15 eV. Within 1.5 eV of the Fermi level it is lowest (0.092) at the lower end of that range.", "The rest of the states lies in shells that aren't named, such as most elements' outer s, or in no orbital, as between the atoms. At the Fermi level it is so large that the named shells are a poor description. Most metals' empty p shells aren't projected on, so their neighbours' counts and shares take in part of that weight.", "The remaining notes are on the crystal's structure and ground state.", "Its volume ends 8% larger than in the measured structure from which it began, which is beyond the usual error."]}, "run_times": {"this_property": ["Our DFT code, r²SCAN single point with density of states (24 atoms, 36 k-points, 175-point k-mesh for the density of states): 4.5 min on 16 vCPUs (AMD EPYC)."]}}